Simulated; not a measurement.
{"formula": "La2AgZn", "space_group": "Fm-3m", "property": "orbital make-up of the electronic states", "method": {"name": "r²SCAN, with Löwdin's projections of the states", "program": "our DFT code", "known_error": "In our tests on 61 crystals, our DFT code and VASP agreed within 0.05 eV on a centre and 1 point on a share nine times in ten, but another choice of orbitals often changes a share by 10 to 60% of itself, and typically moves a centre by 0.1 eV, or by 0.3 for an early metal's d and 0.7 for a metal's p."}, "notes": ["Our DFT code projects the states on free atoms' orbitals, made orthogonal by Löwdin's method, and our own script averages over energy, so counts and shares are approximate.", "A shell's centre is the mean energy of the middle 80% of its filled states, over all its element's atoms, and its marks are the means around their 10% and 90% points. Its count includes its share of the bonds, so a formally empty shell has one too.", "In our tests against measurement (in arXiv:1505.05245 and arXiv:2007.11150), r²SCAN put the d states of Zn and Cd 1.6 to 3.2 eV too high.", "Energies are from the Fermi level, and states are counted down to −12 eV, or −17 for La 5d and Zn 3d. A shell may have gaps between its marks, so its centre is a mean and needn't be a level. Weight in a distant band can pull a mark far out, and the centre too.", "Densities of states are of both spins, and are converged to about 5%, except beside narrow peaks and in dips. Those at the Fermi level are averaged over about 0.1 eV, so beside a steep edge they take in its tail.", "The rest of the states lies in shells that aren't named, such as most elements' outer s, or in no orbital, as between the atoms. Most metals' empty p shells aren't projected on, so their neighbours' counts and shares take in part of that weight.", "The d shell of La is wide enough to take in part of the neighbours' states, so its weight in the filled states and at the Fermi level can be too high.", "The f shell of La is empty in the free atom, so its count is mixed in from other states, and its weight in the filled states and at the Fermi level depends much on the projection."], "caution": "The crystal's structure or ground state is in some doubt; see the notes after the results.", "values": {"filled_shells": {"La 5d": {"electrons_per_atom": 2.4, "centre_eV": -1.65, "lower_mark_eV": -4.6, "upper_mark_eV": -0.2}, "La 4f": {"electrons_per_atom": 0.2, "centre_eV": -1.17, "lower_mark_eV": -4.6, "upper_mark_eV": -0.1}, "Ag 4d": {"electrons_per_atom": 9.7, "centre_eV": -5.07, "lower_mark_eV": -5.3, "upper_mark_eV": -4.8}, "Zn 3d": {"electrons_per_atom": 9.9, "centre_eV": -7.17, "lower_mark_eV": -7.2, "upper_mark_eV": -7.1}}, "states_at_the_fermi_level_per_eV_per_atom": 1.06, "mean_states_per_eV_per_atom_in_ranges_from_the_fermi_level": {"−1.5 to 0 eV": 0.74, "−0.3 to 0 eV": 0.75, "0 to 0.3 eV": 1.33, "0 to 1.5 eV": 1.23}, "shares_at_the_fermi_level_percent": {"La 5d": 77, "La 4f": 6, "Ag 4d": 3, "the rest": 14}, "states_at_the_fermi_level_per_eV_per_atom_of_its_element": {"La 5d": 1.62, "La 4f": 0.12, "Ag 4d": 0.15, "Zn 3d": 0.019}}, "structure": {"cell": {"a": 7.586}, "sites": [["La", "8c", 0.25, 0.25, 0.25], ["Ag", "4a", 0, 0, 0], ["Zn", "4b", 0.5, 0.5, 0.5]], "relaxed_in": "r²SCAN", "starting_structure": "a calculated one from the Materials Project"}, "ground_state": {"method": "r²SCAN", "program": "our DFT code", "energy_above_hull_meV_per_atom": 19, "magnetic_order": "none", "kind_of_order_is_decided_in_this_method": false}, "notes_on_the_results": {"notes": ["Within 1.5 eV of the Fermi level the density of states, per eV and atom and averaged over about 0.1 eV, is highest (2.16) at the upper end of that range. Within 1.5 eV of the Fermi level it is lowest (0.37) at the lower end of that range.", "The remaining notes are on the crystal's structure and ground state.", "Another structure of this formula, one built by analogy with a form of Tb₂AgZn, in space group P4/mmm, lies 16 meV per atom below the crystal.", "The magnetic order is undecided, since the lowest states are too close to rank with confidence."]}, "run_times": {"this_property": ["Our DFT code, r²SCAN single point with density of states (4 atoms, 8×8×8 k-mesh, 15×15×15 k-mesh for the density of states): 12 s on 4 vCPUs (AMD EPYC)."]}}